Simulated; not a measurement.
{"formula": "Na2MgThS4", "space_group": "P2/m", "property": "band gap", "method": {"name": "HSE06, without phonons or spin–orbit coupling, but for the values that name the coupling", "program": "dft", "known_error": "In our tests on 150 semiconductors to which it gave 1 to 4 eV, HSE06 missed the measured gap by 0.3 eV on average, and was up to about 1 eV too narrow in ionic ones."}, "notes": ["The change that spin–orbit coupling makes to the gap is from HSE06 made self-consistent with it.", "Coordinates of k are in the reciprocal axes of the conventional cell."], "values": {"band_gap_eV": 3.14, "gap_type": "indirect, but nearly direct", "valence_top_at": "zone-boundary point k = (0, 0.5, 0)", "conduction_bottom_at": "Γ", "least_direct_gap_eV": 3.17, "least_direct_gap_at": "Γ", "band_gap_with_spin_orbit_eV": 3.13, "least_direct_gap_with_spin_orbit_eV": 3.16}, "structure": {"cell": {"a": 6.741, "b": 4.034, "c": 7.019, "beta": 108.99}, "sites": [["Na", "1a", 0, 0, 0], ["Na", "1e", 0.5, 0.5, 0], ["Mg", "1f", 0, 0.5, 0.5], ["Th", "1g", 0.5, 0, 0.5], ["S", "2m", 0.231, 0, 0.721], ["S", "2n", 0.249, 0.5, 0.267]], "relaxed_in": "r²SCAN", "starting_structure": "a calculated one from the Alexandria database"}, "ground_state": {"method": "r²SCAN", "program": "dft", "energy_above_hull_meV_per_atom": 40, "band_gap_eV": 2.69, "band_gap_with_spin_orbit_eV": 2.68, "magnetic_order": "none"}, "run_times": {"this_property": ["HSE06 single point with band energies (8 atoms, 54 k-points, bands at 7 k-points): 14 s on 16 vCPUs (Intel Xeon).", "HSE06 single point (8 atoms, 24 k-points): 11 s on 16 vCPUs (AMD EPYC).", "HSE06+SOC single point (8 atoms, 24 k-points): 35 s on 16 vCPUs (Intel Xeon).", "Together these used 16 vCPU-minutes."]}}